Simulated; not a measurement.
{"formula": "Bi2O(SO4)2", "space_group": "P-1", "property": "surface energy and band edges", "of": {"face": "(0 0 1)", "termination": "O, with O at 0.15 Å and O at 0.43 Å beneath it as cut"}, "method": {"name": "r²SCAN on a slab, with HSE06 for the band edges that are marked so", "program": "dft", "known_error": "In our tests on ten faces, ionisation energies were on average 0.4 eV off in HSE06 and 0.8 in r²SCAN, and up to 1.1 and 1.7 too low (MgO), and seven faces' affinities 0.3 and 0.4 eV off on average, and up to 0.9 and 1.2; the surface energy is untested."}, "notes": ["The band edges are the crystal's own, and leave out the face's states in the gap.", "The cut parts a slightly buckled plane of atoms, and a face that ends in the whole plane can have very different values.", "The cut breaks 5.3 Bi–O (2.35 to 2.49 Å) bonds per nm², besides 5.3 Bi–O (2.79 to 2.96 Å) contacts, for the two new faces together.", "The slab is bare and stoichiometric. A learned potential (PET-OMat) chose its cut and starting positions, from which r²SCAN relaxed it, with its middle held. A reconstruction may have been missed.", "The remaining notes are on the crystal's structure and ground state.", "With spin–orbit coupling a gap in r²SCAN is usually too narrow, so it needn't be nearer the real one than the gap without."], "caution": "The crystal's structure or ground state is in some doubt; see the notes after the results.", "structure": {"cell": {"a": 6.752, "b": 11.268, "c": 14.283, "alpha": 79.68, "beta": 88.19, "gamma": 89.53}, "sites": [["Bi", "2i", 0.1561, 0.0062, 0.3629], ["Bi", "2i", 0.1679, 0.4571, 0.8447], ["Bi", "2i", 0.2242, 0.1359, 0.8696], ["Bi", "2i", 0.2493, 0.3676, 0.6217], ["Bi", "2i", 0.321, 0.2688, 0.0888], ["Bi", "2i", 0.3195, 0.7034, 0.6257], ["S", "2i", 0.1844, 0.8133, 0.8141], ["S", "2i", 0.2005, 0.314, 0.3298], ["S", "2i", 0.2562, 0.6675, 0.401], ["S", "2i", 0.263, 0.9462, 0.1152], ["S", "2i", 0.3176, 0.5728, 0.0793], ["S", "2i", 0.3354, 0.0822, 0.5839], ["O", "2i", 0.0215, 0.7765, 0.8841], ["O", "2i", 0.0411, 0.2915, 0.404], ["O", "2i", 0.0951, 0.5971, 0.3708], ["O", "2i", 0.1068, 0.8897, 0.0689], ["O", "2i", 0.1071, 0.8706, 0.7199], ["O", "2i", 0.1293, 0.3758, 0.2386], ["O", "2i", 0.1633, 0.6255, 0.1334], ["O", "2i", 0.1832, 0.7876, 0.4147], ["O", "2i", 0.1959, 0.0097, 0.5352], ["O", "2i", 0.1947, 0.3043, 0.7694], ["O", "2i", 0.1811, 0.9776, 0.206], ["O", "2i", 0.2153, 0.1269, 0.6594], ["O", "2i", 0.2266, 0.4677, 0.042], ["O", "2i", 0.2326, 0.2783, 0.9486], ["O", "2i", 0.2533, 0.5237, 0.6871], ["O", "2i", 0.2906, 0.1943, 0.3148], ["O", "2i", 0.2959, 0.703, 0.7941], ["O", "2i", 0.3245, 0.06, 0.0509], ["O", "2i", 0.3233, 0.8918, 0.8497], ["O", "2i", 0.327, 0.6018, 0.4952], ["O", "2i", 0.3646, 0.3808, 0.3634], ["O", "2i", 0.3842, 0.6607, 0.9955], ["O", "2i", 0.4159, 0.1832, 0.5157], ["O", "2i", 0.4225, 0.6781, 0.3308], ["O", "2i", 0.4301, 0.8624, 0.135], ["O", "2i", 0.4826, 0.5243, 0.1399], ["O", "2i", 0.4943, 1.0007, 0.6275]], "relaxed_in": "r²SCAN", "starting_structure": "a measured one from the Crystallography Open Database", "slab": {"atoms": 156, "thickness_A": 28.1, "surface_cell": {"a": 6.75, "b": 11.27, "gamma": 89.5}}}, "values": {"surface_energy_J_per_m2": 0.4, "ionisation_energy_eV": 8.01, "electron_affinity_eV": 3.64, "ionisation_energy_hse06_eV": 8.62, "electron_affinity_hse06_eV": 3.42, "gap_at_face_eV": 4.01, "filled_surface_states_above_valence_top_eV": 0.36, "tensile_surface_stress_averaged_over_directions_N_per_m": 0.7, "outer_atoms_move_out_from_slab_middle_A": {"O": -0.14}}, "ground_state": {"method": "r²SCAN", "program": "dft", "energy_above_hull_meV_per_atom": 0, "magnetic_order": "none"}, "notes_on_the_results": {"notes": ["The values leave out spin–orbit coupling, which takes the crystal's gap from 4.37 to 3.50 eV, and can move both band edges.", "The remaining notes are on the crystal's structure and ground state.", "The ground state's band edges weren't searched for again with spin–orbit coupling, so its gap with that may be too wide.", "Without spin–orbit coupling, a wide gap in r²SCAN of an oxide of Bi is typically within about 10% of the measured edge of absorption."]}, "run_times": {"this_property": ["The learned potential PET-OMat, first guess at the structure, which DFT may not use (78 atoms): 39 s on 4 vCPUs (AMD EPYC).", "The learned potential PET-OMat, screening and relaxations of candidate slabs, 5 runs: from 15 s (at most 128 atoms) to 21 min (at most 200 atoms, 11 faces) on 16 vCPUs, summing to 40 min.", "r²SCAN relaxation in a fixed cell, 5 runs (cell with vacuum): from 69 s (78 atoms, 6 k-points, 10 steps) to 4.1 min (156 atoms, 3 k-points, 15 steps) on 16 vCPUs (AMD EPYC), summing to 13 min.", "r²SCAN single point, 10 runs: from 17 s (78 atoms, 2 k-points, cell with vacuum) to 1.7 min (156 atoms, 6 k-points, cell with vacuum) on 16 vCPUs, summing to 8.3 min.", "r²SCAN single point with band energies, 4 runs: from 17 s (78 atoms, 8 k-points, bands at 1 k-point) to 2.7 min (156 atoms, 6 k-points, bands at 17 k-points, cell with vacuum) on 16 vCPUs (AMD EPYC), summing to 6.1 min.", "HSE06 single point with band energies (78 atoms, 6 k-points, bands at 3 k-points): 58 s on 32 vCPUs (AMD EPYC).", "HSE06 single point (78 atoms, 4 k-points, cell with vacuum): 25 min on 32 vCPUs (AMD EPYC).", "HSE06 single point (78 atoms, 2 k-points, cell with vacuum): 90 min on 16 vCPUs (AMD EPYC).", "Together these used 56 vCPU-hours.", "These runs were for 3 cuts of its faces together."]}}